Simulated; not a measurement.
{"formula": "MnAg2Au", "space_group": "I-4m2", "property": "relaxed structure and formation energy", "method": {"name": "r²SCAN", "program": "dft", "known_error": "On magnetic metals in our tests, it missed measured formation enthalpies by 0.08 eV per atom and volumes by 2% on average. Its competing phases and elements may have used any of our builds. Put on one zero, their energies agreed within 0.13 meV per atom in nine of ten, but about one magnetic run in fifty ended in another state."}, "notes": ["A learned potential took the relaxation's first steps, and DFT finished it. No distortion of lower symmetry was looked for, except any that an order of spins or orbitals brings, so the crystal may be unstable against one.", "The values with spin–orbit coupling rest on a further run, with no atom moved and the spins started along c. All the others leave it out.", "The hull is built from a list of measured and predicted phases of these elements, in the same method. Most of those were relaxed by a learned potential and then loosely by DFT, which in a few left the potential's cell as it was.", "In our tests the cohesive energies of 22 transition metals missed by 0.4 eV per atom on average, and a compound carries its elements' errors in proportion.", "The states at the Fermi level are averaged over about 0.1 eV.", "A label such as Ag1 counts that element's sites, in the structure's order.", "The formation energy is relative to antiferromagnetic δ-Mn (lower in r²SCAN than its usual form), fcc Ag and fcc Au.", "Our list of phases has no other structure of this formula, so none was compared.", "r²SCAN can give a metal moments that are too large, or that the real one lacks, and can choose the wrong order."], "caution": "Some of these results are doubtful; see the notes after them.", "structure": {"cell": {"a": 4.149, "c": 7.87}, "sites": [["Mn", "2a", 0, 0, 0], ["Ag", "2b", 0, 0, 0.5], ["Ag", "2c", 0, 0.5, 0.25], ["Au", "2d", 0, 0.5, 0.75]], "relaxed_in": "r²SCAN", "before_relaxation": {"source": "a calculated one from the Alexandria database", "space_group": "I-4m2", "cell": {"a": 4.123, "c": 8.099}, "sites": [["Mn", "2a", 0, 0, 0], ["Ag", "2b", 0, 0, 0.5], ["Ag", "2c", 0, 0.5, 0.25], ["Au", "2d", 0, 0.5, 0.75]]}}, "values": {"formation_energy_eV_per_atom": -0.095, "energy_above_hull_meV_per_atom": 77, "cohesive_energy_eV_per_atom": 3.19, "band_gap_eV": 0.0, "states_at_fermi_level_per_eV_per_atom": 0.33, "unenhanced_sommerfeld_coefficient_mJ_per_K2_per_mol_of_atoms": 0.78, "density_g_per_cm3": 11.46, "volume_Å3_per_atom": 16.93, "magnetic_order": "antiferromagnetic", "kind_of_order_is_decided_in_this_method": true, "net_moment_μB_per_formula_unit": 0.0, "formation_energy_with_spin_orbit_eV_per_atom": -0.101, "band_gap_with_spin_orbit_eV": 0.0, "states_at_fermi_level_with_spin_orbit_per_eV_per_atom": 0.34, "dimensions_of_bonding": 3, "is_polar": false, "nearest_neighbours_Å": {"Ag–Ag": 2.86, "Mn–Ag": 2.86, "Mn–Au": 2.86}, "neighbours": {"Mn": "8 Ag (4 at 2.86 and 4 at 2.93 Å) and 4 Au at 2.86 Å [cuboctahedron]", "Ag1": "4 Ag at 2.86 Å, 4 Au at 2.86 Å and 4 Mn at 2.93 Å [cuboctahedron]", "Ag2": "4 Mn at 2.86 Å, 4 Ag at 2.86 Å and 4 Au at 2.93 Å [cuboctahedron]", "Au": "4 Mn at 2.86 Å and 8 Ag (4 at 2.86 and 4 at 2.93 Å) [cuboctahedron]"}, "lowest_mixture_of_other_formulas": [{"formula": "MnAu", "space_group": "P4/mmm", "share_of_atoms": 0.5, "formation_energy_eV_per_atom": -0.345, "structure_is_from": "the Materials Project"}, {"formula": "Ag", "share_of_atoms": 0.5}], "energy_above_that_mixture_meV_per_atom": 77}, "notes_on_the_results": {"notes": ["In its magnetic order, a distortion strains the crystal by up to 0.4%, which is averaged out in the structure that is given."]}, "run_times": {"relaxation_and_ground_state": ["The learned potential PET-OMat, first guess at the structure, which DFT may not use (4 atoms): 10 s on 4 vCPUs (Intel Xeon).", "r²SCAN single point, 5 runs (spin-polarised): from 16 s (4 atoms, 432 k-points, light settings) to 32 s (8 atoms, 216 k-points, light settings) on 4 vCPUs (Intel Xeon), summing to 1.8 min.", "r²SCAN single point, 4 runs (spin-polarised): from 15 s (8 atoms, 300 k-points, light settings) to 53 s (8 atoms, 1,728 k-points) on 16 vCPUs (Intel Xeon), summing to 2.0 min.", "r²SCAN relaxation (4 atoms, 600 k-points, spin-polarised, 4 steps): 41 s on 4 vCPUs (Intel Xeon).", "r²SCAN relaxation, 3 runs (spin-polarised): from 22 s (8 atoms, 288 k-points, 5 steps) to 2.3 min (8 atoms, 1,728 k-points, 4 steps) on 16 vCPUs (Intel Xeon), summing to 3.2 min.", "r²SCAN single point with band energies (8 atoms, 1,728 k-points, bands at 482 k-points, spin-polarised): 1.9 min on 16 vCPUs (Intel Xeon).", "r²SCAN single point with density of states (8 atoms, 189 k-points, 1,512-point k-mesh for the density of states, spin-polarised): 46 s on 16 vCPUs (Intel Xeon).", "r²SCAN+SOC single point with density of states (8 atoms, 189 k-points, 1,512-point k-mesh for the density of states): 3.0 min on 16 vCPUs (Intel Xeon).", "Together these used 3.0 vCPU-hours."]}}